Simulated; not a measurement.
{"formula": "Y6PdAl2", "space_group": "P4_2/mnm", "property": "relaxed structure and formation energy", "method": {"name": "r²SCAN", "program": "dft", "known_error": "On alloys and other crystals with few anions or none in our tests, it missed measured formation enthalpies by 0.05 eV per atom and volumes by 1.5% on average. Its competing phases and elements may have used any of our builds. Put on one zero, their energies agreed within 0.13 meV per atom in nine of ten, but about one magnetic run in fifty ended in another state."}, "notes": ["A learned potential took the relaxation's first steps, and DFT finished it. No distortion of lower symmetry was looked for, except any that an order of spins or orbitals brings, so the crystal may be unstable against one.", "The hull is built from a list of measured and predicted phases of these elements, in the same method. Most of those were relaxed by a learned potential and then loosely by DFT, which in a few left the potential's cell as it was.", "In our tests the cohesive energies of 22 transition metals missed by 0.4 eV per atom on average, and a compound carries its elements' errors in proportion.", "The states at the Fermi level are averaged over about 0.1 eV.", "A label such as Y1 counts that element's sites, in the structure's order.", "The formation energy is relative to hcp Y (ferromagnetic in r²SCAN, unlike the real metal; the moments lower that metal by about 40 meV per Y atom), fcc Pd (ferromagnetic in r²SCAN, unlike the real metal; the moments lower that metal by about 10 meV per Pd atom) and fcc Al.", "Our list of phases has no other structure of this formula, so none was compared."], "values": {"formation_energy_eV_per_atom": -0.37, "energy_above_hull_meV_per_atom": 71, "cohesive_energy_eV_per_atom": 4.37, "band_gap_eV": 0.0, "states_at_fermi_level_per_eV_per_atom": 0.77, "unenhanced_sommerfeld_coefficient_mJ_per_K2_per_mol_of_atoms": 1.81, "density_g_per_cm3": 4.81, "volume_Å3_per_atom": 26.61, "magnetic_order": "none", "dimensions_of_bonding": 3, "is_polar": false, "nearest_neighbours_Å": {"Y–Pd": 2.98, "Y–Al": 3.13}, "neighbours": {"Y1": "2 Pd at 2.98 Å, 7 Y (1 at 3.26, 4 at 3.41 and 2 at 3.55 Å) and 4 Al (2 at 3.32 and 2 at 3.46 Å)", "Y2": "1 Pd at 2.99 Å, 3 Al (1 at 3.13 and 2 at 3.20 Å) and 9 Y at 3.41 to 3.88 Å", "Pd": "8 Y (4 at 2.98 and 4 at 2.99 Å) [cube]", "Al": "10 Y at 3.13 to 3.46 Å"}, "shortest_distances_of_other_pairs_Å": {"Pd–Al": 3.82}, "lowest_mixture_of_other_formulas": [{"formula": "Y4PdAl", "space_group": "F-43m", "share_of_atoms": 0.667, "formation_energy_eV_per_atom": -0.494, "structure_is_by_analogy": true}, {"formula": "Y2Al", "space_group": "Pnma", "share_of_atoms": 0.333, "formation_energy_eV_per_atom": -0.336, "structure_is_from": "the Materials Project"}], "energy_above_that_mixture_meV_per_atom": 71}, "structure": {"cell": {"a": 9.796, "c": 4.991}, "sites": [["Y", "4f", 0.3822, 0.3822, 0], ["Y", "8i", 0.0282, 0.3042, 0], ["Pd", "2a", 0, 0, 0], ["Al", "4g", 0.2912, 0.7088, 0]], "relaxed_in": "r²SCAN", "before_relaxation": {"source": "a calculated one from the Alexandria database", "space_group": "P4_2/mnm", "cell": {"a": 9.806, "c": 4.978}, "sites": [["Y", "4f", 0.3811, 0.3811, 0], ["Y", "8i", 0.0291, 0.3072, 0], ["Pd", "2a", 0, 0, 0], ["Al", "4g", 0.2911, 0.7089, 0]]}}, "notes_on_the_results": {"notes": ["No lower state came from starting with parallel or opposed spins."]}, "run_times": {"relaxation_and_ground_state": ["The learned potential PET-MAD, first guess at the structure, which DFT may not use (18 atoms): 16 s on 4 vCPUs (AMD EPYC).", "r²SCAN single point, 6 runs (18 atoms): from 11 s (72 k-points, light settings) to 65 s (72 k-points, spin-polarised, light settings) on 4 vCPUs, summing to 4.0 min.", "r²SCAN single point, 5 runs (18 atoms): from 9 s to 29 s (both of those: 72 k-points, spin-polarised, light settings) on 16 vCPUs (AMD EPYC), summing to 76 s.", "r²SCAN relaxation (18 atoms, 80 k-points, 5 steps): 16 s on 16 vCPUs (AMD EPYC).", "r²SCAN single point with band energies (18 atoms, 90 k-points, bands at 72 k-points): 21 s on 16 vCPUs (AMD EPYC).", "Together these used 47 vCPU-minutes."]}}